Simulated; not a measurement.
{"material": "amorphous Sn₀.₆Sc₀.₄O₁.₈ on SiGe₃", "family": "amorphous insulators on silicon, germanium and other cubic channels", "design": {"channel": "SiGe3", "host": "Sn", "guest": "Sc", "share": 0.4, "nitrogen": 0}, "what": "one periodic stack of amorphous Sn₀.₆Sc₀.₄O₁.₈ and SiGe₃(001), with two interfaces", "formula": "Sc18Sn27Ge64O97Si24", "method": "A stack is periodic, with two abrupt interfaces on SiGe₃(001), and has no native oxide, interlayer, hydrogen or fixed charge. The insulator has just enough extra anions to take the electrons of the faces' cut bonds. The channel is an unstrained, ordered cell of eight atoms, and not a random alloy. The insulator was melted and quenched between the faces by the learned potential PET-MAD, with every mass set to 25 u, under restraints that keep the channel whole, its back bonds free of anions, the anions apart and the film unpolarised. Then r²SCAN relaxed it for up to about eight steps at one k-point, with the channel's inner planes held, and lined up the two sides by the potentials at their atoms. The insulator's edges are medians over 6 cells of the glass alone, which PET-MAD quenched and r²SCAN relaxed. They are from PBE0 with 1/ε∞ of exact exchange, in one snapshot of PET-MAD's zero-point and 300 K vibrations. The channel's edges are HSE06's at r²SCAN's lattice, with the valence edge raised as spin–orbit coupling raises r²SCAN's. The code is our DFT code, but for the channel's lattice and spin–orbit shift and the glass's ε∞, which are VASP's.", "check_against_measurements": {"summary": "This method failed its check, against internal photoemission from one group on 12 channels and photoemission from seven groups on silicon. Between channels, a change in the insulator's conduction edge over the channel's valence edge was 0.68 eV off (root mean square), where 0.5 was allowed and predicting no change gives 0.70. A change of insulator was 0.69 eV off for electrons, against 0.64, and 0.87 for holes, against 0.92. Without silica, both were about twice as far off as predicting no change. Against internal photoemission, the conduction edges of insulators other than silica lay 0.5 eV too low on silicon, on average, and 0.5 eV too high on germanium. Barriers for holes were 0.7 eV too high on average, and Al₂O₃'s and HfO₂'s on silicon 0.9 to 2.3 eV too high. Nine of the alloy channels weren't compared, SiGe among them. The channel's gap, which the barrier for electrons subtracts, is unchecked, as are the density, the permittivity and the bonds.", "properties": {}}, "caveats": ["The potential feels no long-range field, and it sets where the ions near the interface end up, and so the interface's dipole. Melting eight pairs again in r²SCAN moved their mean barriers by up to 0.7 eV, and the standard errors leave that out.", "A stack has a gap if r²SCAN gives it over 0.3 eV at its one k-point. The others are averaged in, and the mean is unsound if they are the majority.", "By our own rule, a cell is partly crystallised if its cations' strongest Bragg peak is over half a perfect crystal's. Glassy ones have 0.15 to 0.4 of it, and some lie between.", "The hybrid's gaps of these glasses can miss those of real films by about 2 eV either way. Silica's is 9.9 eV against a measured 8.9 (Afanas'ev and Stesmans, 2000)."], "this_stack": {"electron_barrier_ev": null, "hole_barrier_ev": null, "r2scan_gap_at_one_k_point_ev": 0.109}, "mean_of_all_stacks": {"electron_barrier_ev": null, "hole_barrier_ev": null, "percent_with_a_gap": 10.0}, "partly_crystallised": false, "strongest_bragg_peak_of_the_cations": 0.209, "mean_atom_of_the_channel_faces": {"bonds_to_insulator_anions": 2.062, "bonds_to_insulator_cations": 0.062, "bonds_along_the_face": 0.0, "share_with_under_four_bonds": 0.0}, "largest_force_left_ev_angstrom": 0.117, "quench_ps": 14.4, "structure_from_learned_potential": {"lattice_angstrom": [[11.229, 0.0, 0.0], [0.0, 11.229, 0.0], [0.0, 0.0, 31.269]], "sites_fractional": [["Ge", 0.0171, 0.0073, 0.461], ["Ge", 0.2296, 0.226, 0.4542], ["Ge", 0.0333, 0.5305, 0.4575], ["Ge", 0.2457, 0.747, 0.4475], ["Ge", 0.5307, 0.0218, 0.4639], ["Ge", 0.7255, 0.2439, 0.447], ["Ge", 0.5311, 0.5153, 0.4458], ["Ge", 0.7361, 0.7304, 0.4467], ["Ge", 0.3757, 0.1143, 0.409], ["Ge", 0.3776, 0.6216, 0.4046], ["Ge", 0.8763, 0.119, 0.4081], ["Ge", 0.8816, 0.6175, 0.4058], ["Si", 0.1347, 0.3823, 0.4093], ["Si", 0.1237, 0.8827, 0.4052], ["Si", 0.6253, 0.3761, 0.3979], ["Si", 0.6267, 0.8829, 0.4068], ["Si", 0.2495, 0.0001, 0.3608], ["Si", 0.2506, 0.4981, 0.3609], ["Si", 0.7499, 0.001, 0.361], ["Si", 0.7546, 0.4992, 0.3589], ["Ge", 0.0009, 0.2556, 0.3638], ["Ge", 0.0012, 0.7526, 0.3613], ["Ge", 0.493, 0.2462, 0.3602], ["Ge", 0.5022, 0.7565, 0.3614], ["Ge", 0.1264, 0.1236, 0.3142], ["Ge", 0.3736, 0.3764, 0.3142], ["Ge", 0.1264, 0.6236, 0.3142], ["Ge", 0.3736, 0.8764, 0.3142], ["Ge", 0.6264, 0.1236, 0.3142], ["Ge", 0.8736, 0.3764, 0.3142], ["Ge", 0.6264, 0.6236, 0.3142], ["Ge", 0.8736, 0.8764, 0.3142], ["Ge", 0.0014, 0.9986, 0.2683], ["Ge", 0.2486, 0.2514, 0.2683], ["Ge", 0.0014, 0.4986, 0.2683], ["Ge", 0.2486, 0.7514, 0.2683], ["Ge", 0.5014, 0.9986, 0.2683], ["Ge", 0.7486, 0.2514, 0.2683], ["Ge", 0.5014, 0.4986, 0.2683], ["Ge", 0.7486, 0.7514, 0.2683], ["Ge", 0.3736, 0.1236, 0.2234], ["Ge", 0.3736, 0.6236, 0.2234], ["Ge", 0.8736, 0.1236, 0.2234], ["Ge", 0.8736, 0.6236, 0.2234], ["Si", 0.1264, 0.3764, 0.2234], ["Si", 0.1264, 0.8764, 0.2234], ["Si", 0.6264, 0.3764, 0.2234], ["Si", 0.6264, 0.8764, 0.2234], ["Si", 0.2486, 0.9986, 0.1796], ["Si", 0.2486, 0.4986, 0.1796], ["Si", 0.7486, 0.9986, 0.1796], ["Si", 0.7486, 0.4986, 0.1796], ["Ge", 0.0014, 0.2514, 0.1795], ["Ge", 0.0014, 0.7514, 0.1795], ["Ge", 0.5014, 0.2514, 0.1795], ["Ge", 0.5014, 0.7514, 0.1795], ["Ge", 0.1264, 0.1236, 0.1347], ["Ge", 0.3736, 0.3764, 0.1347], ["Ge", 0.1264, 0.6236, 0.1347], ["Ge", 0.3736, 0.8764, 0.1347], ["Ge", 0.6264, 0.1236, 0.1347], ["Ge", 0.8736, 0.3764, 0.1347], ["Ge", 0.6264, 0.6236, 0.1347], ["Ge", 0.8736, 0.8764, 0.1347], ["Ge", 0.0024, 0.9971, 0.089], ["Ge", 0.2508, 0.2523, 0.0881], ["Ge", 0.9936, 0.5042, 0.0893], ["Ge", 0.2643, 0.7359, 0.089], ["Ge", 0.4991, 0.001, 0.0877], ["Ge", 0.7557, 0.2427, 0.0893], ["Ge", 0.4999, 0.4994, 0.0855], ["Ge", 0.7433, 0.7547, 0.0869], ["Ge", 0.3749, 0.1284, 0.042], ["Ge", 0.3711, 0.6082, 0.0324], ["Ge", 0.8657, 0.1049, 0.0415], ["Ge", 0.8588, 0.6202, 0.0421], ["Si", 0.1217, 0.3793, 0.0478], ["Si", 0.1427, 0.8729, 0.053], ["Si", 0.6341, 0.371, 0.0475], ["Si", 0.6177, 0.8758, 0.0412], ["Si", 0.2703, 0.9754, 0.0049], ["Si", 0.1994, 0.5041, 0.9936], ["Si", 0.7134, 0.0113, 0.9942], ["Si", 0.7667, 0.461, 0.9994], ["Ge", 0.9846, 0.2598, 0.0068], ["Ge", 0.0195, 0.7408, 0.0131], ["Ge", 0.5266, 0.242, 0.0], ["Ge", 0.4829, 0.7698, 0.9893], ["Sc", 0.0719, 0.0595, 0.9234], ["O", 0.2686, 0.8576, 0.5781], ["O", 0.9865, 0.2758, 0.8267], ["O", 0.7152, 0.4819, 0.9514], ["O", 0.5822, 0.9263, 0.5108], ["Sn", 0.0838, 0.5927, 0.836], ["O", 0.4866, 0.2709, 0.6521], ["O", 0.1905, 0.645, 0.5759], ["O", 0.544, 0.3746, 0.8266], ["O", 0.308, 0.7996, 0.4967], ["O", 0.0152, 0.2113, 0.5553], ["Sc", 0.8514, 0.2265, 0.8614], ["Sn", 0.4943, 0.0866, 0.6477], ["O", 0.7754, 0.3511, 0.5739], ["O", 0.9076, 0.497, 0.7086], ["O", 0.4974, 0.4412, 0.4939], ["O", 0.4924, 0.3291, 0.9549], ["O", 0.2184, 0.6731, 0.7479], ["Sn", 0.8939, 0.7368, 0.62], ["O", 0.1127, 0.0402, 0.6062], ["Sn", 0.4104, 0.6954, 0.8841], ["O", 0.0988, 0.8989, 0.8919], ["O", 0.4956, 0.701, 0.6474], ["O", 0.7245, 0.6521, 0.77], ["O", 0.6299, 0.1257, 0.9842], ["O", 0.1859, 0.2567, 0.6691], ["O", 0.5996, 0.1631, 0.7404], ["Sn", 0.0971, 0.3373, 0.9063], ["O", 0.949, 0.1998, 0.6487], ["O", 0.751, 0.7834, 0.5837], ["Sc", 0.0028, 0.3556, 0.6824], ["Sn", 0.9972, 0.0281, 0.5533], ["O", 0.8285, 0.0507, 0.71], ["O", 0.1341, 0.4857, 0.6881], ["Sn", 0.7147, 0.8348, 0.9036], ["O", 0.7974, 0.6962, 0.9278], ["O", 0.3978, 0.0486, 0.5059], ["O", 0.294, 0.7115, 0.9326], ["O", 0.5433, 0.2723, 0.5624], ["O", 0.7614, 0.9412, 0.9534], ["O", 0.534, 0.7581, 0.934], ["Sc", 0.141, 0.8772, 0.6332], ["O", 0.8954, 0.9557, 0.7819], ["O", 0.6186, 0.9627, 0.8756], ["O", 0.161, 0.9734, 0.8139], ["Sn", 0.3291, 0.3627, 0.6512], ["Sc", 0.3476, 0.6948, 0.6067], ["O", 0.039, 0.609, 0.9], ["Sc", 0.7549, 0.9011, 0.5328], ["O", 0.9071, 0.8998, 0.6556], ["O", 0.2864, 0.2734, 0.5043], ["O", 0.1143, 0.9848, 0.7022], ["Sn", 0.1097, 0.335, 0.7887], ["O", 0.6168, 0.1519, 0.4745], ["Sc", 0.6486, 0.3324, 0.6179], ["O", 0.2268, 0.1852, 0.781], ["O", 0.9411, 0.5756, 0.5956], ["Sn", 0.3485, 0.547, 0.7477], ["O", 0.7581, 0.3491, 0.4879], ["O", 0.3731, 0.8489, 0.8489], ["Sn", 0.8517, 0.5565, 0.8955], ["O", 0.1969, 0.426, 0.9503], ["Sn", 0.5337, 0.8939, 0.8264], ["O", 0.6689, 0.1421, 0.6402], ["Sn", 0.1105, 0.2169, 0.6085], ["O", 0.0994, 0.9419, 0.509], ["O", 0.7346, 0.1639, 0.8163], ["Sn", 0.6365, 0.4018, 0.5308], ["O", 0.6912, 0.5117, 0.8676], ["O", 0.3823, 0.2457, 0.8588], ["O", 0.485, 0.7469, 0.567], ["O", 0.2848, 0.7992, 0.6599], ["O", 0.4379, 0.0479, 0.589], ["Sc", 0.1469, 0.7723, 0.5362], ["O", 0.3784, 0.8912, 0.9896], ["Sn", 0.9935, 0.9365, 0.8391], ["Sc", 0.241, 0.812, 0.8005], ["O", 0.9327, 0.072, 0.8774], ["O", 0.8069, 0.7826, 0.4923], ["O", 0.8338, 0.022, 0.5812], ["Sn", 0.3662, 0.4162, 0.8408], ["O", 0.6732, 0.2591, 0.8897], ["O", 0.8824, 0.3776, 0.9954], ["Sn", 0.8313, 0.0655, 0.6435], ["O", 0.1905, 0.0261, 0.9676], ["O", 0.0515, 0.7079, 0.6596], ["Sn", 0.4165, 0.8939, 0.5413], ["O", 0.6406, 0.4511, 0.7531], ["Sc", 0.6203, 0.6708, 0.6051], ["O", 0.0113, 0.8217, 0.965], ["Sc", 0.9562, 0.9157, 0.7187], ["O", 0.4318, 0.566, 0.807], ["Sn", 0.055, 0.6151, 0.7213], ["O", 0.3615, 0.112, 0.7018], ["O", 0.0276, 0.2219, 0.9535], ["O", 0.2772, 0.4119, 0.7833], ["O", 0.163, 0.1749, 0.8863], ["Sn", 0.392, 0.1941, 0.5465], ["O", 0.604, 0.5, 0.585], ["O", 0.0488, 0.2574, 0.7345], ["Sc", 0.5653, 0.3271, 0.7157], ["O", 0.0516, 0.766, 0.8137], ["Sc", 0.5647, 0.2011, 0.8421], ["O", 0.8985, 0.5901, 0.8343], ["O", 0.1282, 0.6596, 0.4753], ["O", 0.9416, 0.7436, 0.7382], ["O", 0.3992, 0.4092, 0.7097], ["Sc", 0.2746, 0.1089, 0.8368], ["O", 0.1174, 0.6253, 0.988], ["O", 0.6814, 0.4072, 0.6747], ["O", 0.1733, 0.4249, 0.8554], ["O", 0.2448, 0.6674, 0.8462], ["O", 0.8388, 0.8371, 0.8536], ["O", 0.3047, 0.5192, 0.6276], ["Sc", 0.1137, 0.558, 0.6223], ["O", 0.0962, 0.1465, 0.4656], ["O", 0.0548, 0.387, 0.6143], ["O", 0.89, 0.0148, 0.4999], ["Sn", 0.6141, 0.5488, 0.8084], ["O", 0.0193, 0.833, 0.5819], ["O", 0.5778, 0.7216, 0.847], ["O", 0.6251, 0.9304, 0.7725], ["Sc", 0.4682, 0.0317, 0.7466], ["Sc", 0.9381, 0.409, 0.561], ["O", 0.4409, 0.5107, 0.8923], ["O", 0.4815, 0.653, 0.7308], ["O", 0.3741, 0.8762, 0.7554], ["Sn", 0.188, 0.1372, 0.7195], ["Sn", 0.428, 0.7927, 0.6975], ["O", 0.6337, 0.6212, 0.4678], ["Sn", 0.126, 0.7483, 0.9241], ["O", 0.0603, 0.5099, 0.7789], ["O", 0.2882, 0.257, 0.596], ["Sn", 0.7448, 0.064, 0.7651], ["O", 0.9888, 0.4757, 0.5064], ["O", 0.4527, 0.0608, 0.8134], ["O", 0.5236, 0.947, 0.6865], ["Sn", 0.5925, 0.4086, 0.9099], ["Sc", 0.8623, 0.7384, 0.7986], ["O", 0.9221, 0.3886, 0.8991], ["Sn", 0.7384, 0.5555, 0.7102], ["O", 0.7517, 0.6651, 0.6594]]}, "structure_after_r2scan": {"lattice_angstrom": [[11.229, 0.0, 0.0], [0.0, 11.229, 0.0], [0.0, 0.0, 31.269]], "sites_fractional": [["Ge", 0.0147, 0.0113, 0.4577], ["Ge", 0.2299, 0.2293, 0.4534], ["Ge", 0.0328, 0.5282, 0.4548], ["Ge", 0.2416, 0.7457, 0.4451], ["Ge", 0.5416, 0.0158, 0.4529], ["Ge", 0.7283, 0.2476, 0.4441], ["Ge", 0.5302, 0.5166, 0.4427], ["Ge", 0.7375, 0.7297, 0.4443], ["Ge", 0.3737, 0.1137, 0.4099], ["Ge", 0.3761, 0.6228, 0.4037], ["Ge", 0.8787, 0.1226, 0.4071], ["Ge", 0.8823, 0.6162, 0.405], ["Si", 0.1373, 0.3827, 0.4084], ["Si", 0.1231, 0.8829, 0.4046], ["Si", 0.6263, 0.3774, 0.3964], ["Si", 0.6365, 0.8796, 0.4026], ["Si", 0.2502, 0.9992, 0.3604], ["Si", 0.251, 0.4987, 0.3597], ["Si", 0.755, 0.0044, 0.3591], ["Si", 0.7552, 0.5, 0.3577], ["Ge", 0.0034, 0.2573, 0.3626], ["Ge", 0.0018, 0.7521, 0.3604], ["Ge", 0.4938, 0.2455, 0.3599], ["Ge", 0.5028, 0.7564, 0.3601], ["Ge", 0.1264, 0.1236, 0.3142], ["Ge", 0.3736, 0.3764, 0.3142], ["Ge", 0.1264, 0.6236, 0.3142], ["Ge", 0.3736, 0.8764, 0.3142], ["Ge", 0.6264, 0.1236, 0.3142], ["Ge", 0.8736, 0.3764, 0.3142], ["Ge", 0.6264, 0.6236, 0.3142], ["Ge", 0.8736, 0.8764, 0.3142], ["Ge", 0.0014, 0.9986, 0.2683], ["Ge", 0.2486, 0.2514, 0.2683], ["Ge", 0.0014, 0.4986, 0.2683], ["Ge", 0.2486, 0.7514, 0.2683], ["Ge", 0.5014, 0.9986, 0.2683], ["Ge", 0.7486, 0.2514, 0.2683], ["Ge", 0.5014, 0.4986, 0.2683], ["Ge", 0.7486, 0.7514, 0.2683], ["Ge", 0.3736, 0.1236, 0.2234], ["Ge", 0.3736, 0.6236, 0.2234], ["Ge", 0.8736, 0.1236, 0.2234], ["Ge", 0.8736, 0.6236, 0.2234], ["Si", 0.1264, 0.3764, 0.2234], ["Si", 0.1264, 0.8764, 0.2234], ["Si", 0.6264, 0.3764, 0.2234], ["Si", 0.6264, 0.8764, 0.2234], ["Si", 0.2486, 0.9986, 0.1796], ["Si", 0.2486, 0.4986, 0.1796], ["Si", 0.7486, 0.9986, 0.1796], ["Si", 0.7486, 0.4986, 0.1796], ["Ge", 0.0014, 0.2514, 0.1795], ["Ge", 0.0014, 0.7514, 0.1795], ["Ge", 0.5014, 0.2514, 0.1795], ["Ge", 0.5014, 0.7514, 0.1795], ["Ge", 0.1264, 0.1236, 0.1347], ["Ge", 0.3736, 0.3764, 0.1347], ["Ge", 0.1264, 0.6236, 0.1347], ["Ge", 0.3736, 0.8764, 0.1347], ["Ge", 0.6264, 0.1236, 0.1347], ["Ge", 0.8736, 0.3764, 0.1347], ["Ge", 0.6264, 0.6236, 0.1347], ["Ge", 0.8736, 0.8764, 0.1347], ["Ge", 0.002, 0.9975, 0.0888], ["Ge", 0.2499, 0.2532, 0.088], ["Ge", 0.993, 0.5039, 0.0891], ["Ge", 0.2623, 0.7372, 0.0886], ["Ge", 0.4972, 0.0021, 0.0871], ["Ge", 0.755, 0.2436, 0.0889], ["Ge", 0.4989, 0.4999, 0.0852], ["Ge", 0.7421, 0.7549, 0.0869], ["Ge", 0.3699, 0.1278, 0.0403], ["Ge", 0.3689, 0.6096, 0.031], ["Ge", 0.8656, 0.1059, 0.0399], ["Ge", 0.8564, 0.6201, 0.0413], ["Si", 0.1211, 0.3802, 0.0464], ["Si", 0.1416, 0.8739, 0.0514], ["Si", 0.6321, 0.3707, 0.0462], ["Si", 0.6168, 0.8769, 0.0401], ["Si", 0.2675, 0.974, 0.0022], ["Si", 0.1968, 0.5075, 0.9926], ["Si", 0.7111, 0.0138, 0.9939], ["Si", 0.7657, 0.4616, 0.9985], ["Ge", 0.9818, 0.2637, 0.0064], ["Ge", 0.0158, 0.7418, 0.0135], ["Ge", 0.5246, 0.2409, 0.9997], ["Ge", 0.4797, 0.772, 0.989], ["Sc", 0.0649, 0.062, 0.9224], ["O", 0.259, 0.8593, 0.5759], ["O", 0.9659, 0.2754, 0.8194], ["O", 0.7131, 0.4839, 0.9497], ["O", 0.5664, 0.9348, 0.5044], ["Sn", 0.0747, 0.5967, 0.8342], ["O", 0.4778, 0.2737, 0.6507], ["O", 0.1828, 0.6493, 0.5738], ["O", 0.5328, 0.375, 0.819], ["O", 0.3001, 0.7988, 0.4949], ["O", 0.0078, 0.2139, 0.553], ["Sc", 0.8428, 0.229, 0.8588], ["Sn", 0.4892, 0.0908, 0.6476], ["O", 0.7685, 0.3542, 0.5729], ["O", 0.8992, 0.5021, 0.705], ["O", 0.4955, 0.4425, 0.4908], ["O", 0.4871, 0.3288, 0.954], ["O", 0.2087, 0.677, 0.7446], ["Sn", 0.8859, 0.7406, 0.6172], ["O", 0.1045, 0.043, 0.6033], ["Sn", 0.405, 0.6977, 0.8835], ["O", 0.0879, 0.8984, 0.8908], ["O", 0.4899, 0.7085, 0.6436], ["O", 0.7153, 0.657, 0.7674], ["O", 0.6253, 0.1252, 0.9813], ["O", 0.1793, 0.2589, 0.6669], ["O", 0.5918, 0.1638, 0.7376], ["Sn", 0.0936, 0.341, 0.9067], ["O", 0.942, 0.2024, 0.6468], ["O", 0.7438, 0.7899, 0.5809], ["Sc", 0.9942, 0.3594, 0.6796], ["Sn", 0.9886, 0.0303, 0.5505], ["O", 0.8212, 0.0535, 0.7083], ["O", 0.1265, 0.4895, 0.6855], ["Sn", 0.7119, 0.8391, 0.9033], ["O", 0.7911, 0.6965, 0.9248], ["O", 0.3595, 0.0532, 0.5101], ["O", 0.2835, 0.7112, 0.9292], ["O", 0.5358, 0.2741, 0.5598], ["O", 0.7593, 0.9469, 0.9517], ["O", 0.5284, 0.7555, 0.9326], ["Sc", 0.1367, 0.8789, 0.629], ["O", 0.8883, 0.9567, 0.7799], ["O", 0.6102, 0.9589, 0.8744], ["O", 0.1549, 0.9743, 0.8127], ["Sn", 0.3204, 0.3659, 0.6492], ["Sc", 0.3418, 0.6983, 0.6031], ["O", 0.0301, 0.6123, 0.8977], ["Sc", 0.7442, 0.9089, 0.5293], ["O", 0.8955, 0.9026, 0.6538], ["O", 0.2867, 0.2853, 0.5021], ["O", 0.1061, 0.9909, 0.7004], ["Sn", 0.0981, 0.3393, 0.7873], ["O", 0.621, 0.1473, 0.4676], ["Sc", 0.6386, 0.337, 0.6154], ["O", 0.2147, 0.1881, 0.78], ["O", 0.9338, 0.5795, 0.5929], ["Sn", 0.3371, 0.5501, 0.7446], ["O", 0.7567, 0.3456, 0.488], ["O", 0.3657, 0.8478, 0.8472], ["Sn", 0.8434, 0.5551, 0.8933], ["O", 0.1958, 0.4333, 0.9478], ["Sn", 0.5258, 0.8934, 0.8248], ["O", 0.662, 0.1458, 0.6388], ["Sn", 0.1021, 0.2192, 0.6066], ["O", 0.0915, 0.9436, 0.507], ["O", 0.7234, 0.1639, 0.8143], ["Sn", 0.6304, 0.402, 0.5283], ["O", 0.6826, 0.5093, 0.8652], ["O", 0.3729, 0.2515, 0.8554], ["O", 0.4778, 0.7562, 0.5633], ["O", 0.2771, 0.7997, 0.6574], ["O", 0.4334, 0.0517, 0.59], ["Sc", 0.138, 0.7743, 0.5328], ["O", 0.3755, 0.892, 0.9845], ["Sn", 0.9866, 0.9378, 0.8377], ["Sc", 0.2345, 0.8121, 0.7987], ["O", 0.9277, 0.0754, 0.8748], ["O", 0.7973, 0.7859, 0.4915], ["O", 0.8267, 0.0272, 0.5794], ["Sn", 0.3577, 0.4213, 0.8371], ["O", 0.6618, 0.2658, 0.886], ["O", 0.8812, 0.3794, 0.9906], ["Sn", 0.8236, 0.0687, 0.6417], ["O", 0.1871, 0.0217, 0.964], ["O", 0.0427, 0.712, 0.6571], ["Sn", 0.404, 0.9014, 0.5377], ["O", 0.639, 0.4546, 0.7503], ["Sc", 0.6133, 0.6768, 0.6009], ["O", 0.0005, 0.8219, 0.9648], ["Sc", 0.9492, 0.9182, 0.7163], ["O", 0.4254, 0.5676, 0.802], ["Sn", 0.0458, 0.6185, 0.7187], ["O", 0.3528, 0.1141, 0.7015], ["O", 0.0266, 0.2254, 0.9524], ["O", 0.2662, 0.4147, 0.7803], ["O", 0.154, 0.1795, 0.8838], ["Sn", 0.3815, 0.1967, 0.5458], ["O", 0.5971, 0.5048, 0.5814], ["O", 0.0431, 0.2643, 0.7317], ["Sc", 0.5573, 0.3308, 0.7144], ["O", 0.0436, 0.769, 0.8115], ["Sc", 0.5542, 0.2069, 0.8389], ["O", 0.8886, 0.593, 0.8322], ["O", 0.122, 0.6607, 0.4725], ["O", 0.9329, 0.7462, 0.7362], ["O", 0.3906, 0.4119, 0.7075], ["Sc", 0.2652, 0.1124, 0.8356], ["O", 0.1121, 0.6272, 0.9856], ["O", 0.6698, 0.4124, 0.6723], ["O", 0.1606, 0.4232, 0.8527], ["O", 0.2402, 0.6621, 0.8409], ["O", 0.831, 0.8413, 0.852], ["O", 0.2983, 0.522, 0.6251], ["Sc", 0.1052, 0.5617, 0.6196], ["O", 0.0964, 0.1489, 0.4637], ["O", 0.0467, 0.3896, 0.612], ["O", 0.8824, 0.0152, 0.4976], ["Sn", 0.6065, 0.5498, 0.8058], ["O", 0.0106, 0.8359, 0.5794], ["O", 0.5675, 0.7195, 0.8436], ["O", 0.6176, 0.9327, 0.7713], ["Sc", 0.4598, 0.0331, 0.7457], ["Sc", 0.931, 0.4084, 0.5577], ["O", 0.4355, 0.5119, 0.8885], ["O", 0.4708, 0.6515, 0.7254], ["O", 0.3701, 0.8743, 0.7539], ["Sn", 0.1793, 0.1428, 0.7181], ["Sn", 0.4208, 0.7953, 0.6945], ["O", 0.6316, 0.6234, 0.4643], ["Sn", 0.1152, 0.7494, 0.925], ["O", 0.0509, 0.5145, 0.7766], ["O", 0.278, 0.2639, 0.5938], ["Sn", 0.7374, 0.0651, 0.7634], ["O", 0.9873, 0.4758, 0.5042], ["O", 0.4439, 0.0617, 0.8122], ["O", 0.5163, 0.9499, 0.6855], ["Sn", 0.5855, 0.4115, 0.9104], ["Sc", 0.8525, 0.7423, 0.7964], ["O", 0.9191, 0.3889, 0.8952], ["Sn", 0.7299, 0.5603, 0.7071], ["O", 0.7438, 0.6682, 0.6561]]}, "definitions": "The barrier for holes is the channel's valence edge less the insulator's, and that for electrons is the insulator's conduction edge less the channel's. By our own rule, the glass's valence edge passes over one filled level for every 20 anions, which in oxides usually puts it 0.2 to 0.7 eV under the highest, and with nitrogen can put it further. Its conduction edge passes over up to as many empty levels that are spread over fewer than ten atoms.", "notes_on_the_results": {"why_null": "Most of this design's stacks have no gap, so charge can cross their interfaces and pin the line-up. The mean barriers are left null, as are those of each stack with no gap."}, "run_times": ["r²SCAN and HSE06 on the channel's crystal in our DFT code (8 atoms): 227 s on 16 vCPUs (AMD EPYC).", "melt, quench and vibrations of the glass with PET-MAD, 6 runs (112 atoms): 2,767 to 2,899 s each on 4 vCPUs (AMD EPYC).", "r²SCAN relaxation of the glass in our DFT code, 6 runs (112 atoms): 122 to 1,559 s each on 16 vCPUs (AMD EPYC, Intel Xeon).", "levels of the glass in our DFT code, once with HSE06 and twice with dielectric-dependent PBE0, 6 runs (112 atoms): 342 to 696 s each on 16 vCPUs (AMD EPYC, Intel Xeon).", "melt and quench of the insulator on the channel with PET-MAD, 10 runs (230 atoms): 563 to 1,586 s each on 16 vCPUs (AMD EPYC, Intel Xeon).", "r²SCAN relaxation of the stack in our DFT code, 10 runs (230 atoms): 217 to 622 s each on 16 vCPUs (AMD EPYC)."]}